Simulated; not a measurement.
{"formula": "Ni3Pt2", "space_group": "R-3m", "property": "magnetic ground state among collinear orders", "method": {"name": "r²SCAN", "program": "dft", "known_error": "On metals of V to Ni other than oxides and halides in our tests, it told rightly whether a magnet has a net moment or is an antiferromagnet in 82 of 96, made strong magnets' net moments 14% too large on average, and gave moments to 13 of 22 that have no magnetic order. Its competing phases and elements may have used one too. Put on one zero, their energies agreed within 0.13 meV per atom in nine of ten, but about one magnetic run in fifty ended in another state."}, "notes": ["The moments are spins alone, and a site's is that within a sphere whose radius is about 0.4 of its atom's shortest bond.", "A label such as Ni1 counts that element's sites, in the structure's order.", "The values with spin–orbit coupling rest on a further run, with no atom moved and the spins started along c. All the others leave it out.", "Moments that are too large can reverse the polarisation's sign, as they do in iron.", "In our tests r²SCAN made most magnetic metals' net moments too large, a few by over half. A weak moment can be several times too large, and even a large one may not be real."], "caution": "Some of these results are doubtful; see the notes after them.", "values": {"magnetic_order": "ferromagnetic", "kind_of_order_is_decided_in_this_method": true, "net_moment_μB_per_formula_unit": 3.05, "magnetisation_T": 0.55, "site_moments_μB": {"Ni1": 1.03, "Ni2": [0.95, 0.87], "Pt": 0.23}, "spin_polarisation_at_fermi_level_percent": -52, "with_spin_orbit": {"sizes_of_spin_moments_μB": {"Ni": {"from": 0.9, "to": 1.0}, "Pt": 0.19}, "net_spin_moment_μB_per_formula_unit": 2.93}, "without_it_on_the_same_k_points": {"sizes_of_spin_moments_μB": {"Ni": {"from": 0.88, "to": 1.03}, "Pt": 0.22}, "net_spin_moment_μB_per_formula_unit": 3.02}, "list_of_orders": [{"order": "parallel spins", "energy_meV_per_magnetic_atom": -3.3}, {"order": "spins opposed in all of the Ni2–Ni2 pairs at 2.42 Å and none of the Ni1–Ni2 pairs at 4.55 Å", "energy_meV_per_magnetic_atom": 38}, {"order": "spins opposed in none of the Ni2–Ni2 pairs at 2.42 Å and all of the Ni1–Ni2 pairs at 4.55 Å", "energy_meV_per_magnetic_atom": 62}]}, "structure": {"cell": {"a": 2.67, "c": 31.325}, "sites": [["Ni", "3a", 0, 0, 0], ["Ni", "6c", 0, 0, 0.1967], ["Pt", "6c", 0, 0, 0.4012]], "relaxed_in": "r²SCAN", "starting_structure": "a calculated one from the Alexandria database"}, "ground_state": {"method": "r²SCAN", "program": "dft", "energy_above_hull_meV_per_atom": 64}, "notes_on_the_results": {"notes": ["By their coarse meshes of k-points, the list's energies can be several meV off.", "The polarisation is averaged over about 0.1 eV, and is negative since it favours the minority spin.", "Another structure of this formula, one from Alexandria in space group P-1, lies 26 meV per atom below the crystal.", "This is the lowest state found from 11 collinear starts. The list's distances and energies, per Ni, are from rougher runs with fewer k-points, on the structure relaxed from parallel spins. With the two compared states relaxed and with the full k-points, the best other state lies 38 meV per Ni higher. The list leaves out further states, from +63 up.", "Spin–orbit coupling takes the ground state's density of states at the Fermi level from 0.70 to 1.01 per eV per atom. So large a change may come from a sharp peak, and is then unreliable."]}}